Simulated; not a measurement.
{"film": "amorphous In–Ga–Zn oxide (In:Ga:Zn = 1:4:1)", "defect": "one H in an oxygen vacancy", "method": "Plane-wave PAW DFT in VASP 6.6.1, with the potentials In_d, Ga_d_GW, Zn, O and H, at 450 eV, in a periodic amorphous cell of about 72 metal atoms, made self-consistent at the one k-point (¼, ¼, ¼). Each run begins with a rough one in PBEsol, which in a charged cell gives a BRMIX warning, as it starts from neutral atoms. Every run is a single point at a structure that r²SCAN relaxed in our DFT code, in a cell that a learned potential had quenched. A defect's structure is a minimum from a search about one site. It needn't be the lowest there, nor its charge the stable one. The cell has one defect for about 100 O, and a uniform background cancels any charge. Its O are matched to the perfect film's by the least movement, which also names any vacant site, and a distance from the defect is from the nearest of that site and its H. r²SCAN and LAK are meta-GGAs, and HSE06 is a screened hybrid. A shift is a core electron's binding energy, as XPS sees it, less its element's mean in the perfect cell. An initial-state shift has no hole, and is that of the depth of r²SCAN's 1s level, for the metals too. A shift with the hole comes from the cost in total energy of taking an electron from one atom's O 1s, In 3d, Ga 2p or Zn 2p shell and out of the cell, while the valence electrons relax, without spin, and the atoms and the other core electrons are held. That cost less the 1s level's depth is set against its mean over eight O, or two atoms of that metal, drawn at random from the perfect cell, and the difference is added to the initial-state shift. A defect's cell is aligned with the perfect one on the levels of the half of the atoms that lie furthest from the defect. The atoms described are any hydroxyl's O, the nearest metal to any H on metal and, where electrons are trapped, the nearby metal or pair of metals whose spheres gain most s electrons in r²SCAN. Beside an H, those must also match the metals that hold the electrons in our DFT code. If that leaves no O or no metal, the most changed one is added, which is that within 4 Å whose 1s level the defect moves most, up or down. In, Ga and Zn count as bonded to O within 2.65, 2.35 and 2.5 Å, and to H within 2.45, 2.2 and 2.25, and H to O within 1.3.", "film's_making": "The film is modelled by 8 cubic, periodic and stoichiometric cells of 174 atoms, with no surface and no hydrogen of their own. A learned potential cooled each from a melt, at 10 K/ps from 1,900 to 700 K, at no pressure. r²SCAN relaxed the cells to zero pressure, though a cube keeps a shear stress of about 1 GPa, and aged them: it put a vacancy (neutral, and +2) or a proton at each O, or a hydride beside each metal atom, relaxed, undid that and relaxed again, and kept any form that was over 0.04 eV lower with no O–O or metal–metal bond. A wider search can still find lower ones. A sputtered or ALD film isn't made so, and its structure may differ.", "known_errors": "An initial-state shift can have the wrong sign beside a defect: in our first 450 or so defects, r²SCAN's hole added 0.4 to 1.0 eV at a hydroxyl, and took 0.3 to 1.0 eV from a metal with trapped electrons, 0.2 ± 0.1 from a hydride's metal and 0.1 ± 0.2 from an O beside a vacancy. Beside a charged defect that was alone, with no free carriers, the shifts would be roughly 0.2 eV higher for each positive charge and lower for each negative one, which can be 100% of them, and that isn't added. The few drawn atoms leave the zero of the shifts with a hole unsure by about 0.04 eV, or 8% of a shift of 0.5 eV. In five defects' cells, a cutoff of 600 eV or four k-points moved r²SCAN's shifts by at most 0.01 eV, or 2% of their mean size. Between gases, such shifts were within about 5% of those of PySCF with all electrons, though each metal had only two or three gases. No larger cell was tried, and no second code has repeated a film.", "lab_check": "Against hydroxyls' measured O 1s shifts in eight crystalline hydroxides and oxyhydroxides, r²SCAN's were 14% (0.16 eV) off on average, mostly too small, which passes our bar of 25%. LAK's and HSE06's were 12% off. In amorphous InGaZnO₄, ZnGa₂O₄ and ZnAl₂O₄, seven separations of O 1s from a metal's line, less the same in that metal's own oxide, were 92% (0.23 eV) off in r²SCAN, which misses that bar, though the sources themselves scatter by 0.1 to 0.3 eV. The shifts of metal–metal bonds in GaSe and InSe had the right sign and were 33% too small, but are too few for a test. No shift at a vacancy or a hydride was checked.", "series": "XPS shifts: single H atoms in oxygen vacancies in amorphous In–Ga–Zn oxide (In:Ga:Zn = 1:4:1)", "cell": {"name": "cell 8, site 91", "atoms_with_no_defect": "In12 Ga48 Zn12 O102", "side_Å": 12.8, "film's_density_g/cm³": 5.53}, "charge": "−1", "hydrogen_is": "H on metal", "metals_about_the_vacant_site_in_the_perfect_film": "InGaZn", "atoms_within_4_Å_of_the_defect_or_described_below,_by_their_numbers_in_this_cell,_xyz_in_Å": "the vacant site: 0.30 -0.24 -0.25; H 173: 0.00 0.00 0.00; Ga 19: -0.93 0.62 -1.14; In 0: 1.95 0.41 0.70; O 74: 2.08 -1.20 -0.73; Zn 63: 0.49 -2.23 -1.19; O 87: -0.22 0.00 -2.75; O 145: 0.96 0.09 2.58; O 129: -2.15 0.63 1.61; O 150: -1.20 2.41 -0.62; Ga 57: -0.87 -0.09 2.77; O 101: -2.67 0.05 -1.17; O 147: 1.92 2.39 -0.02; O 134: -1.50 -1.73 2.14; O 158: -1.46 -2.75 -1.20; O 159: 2.48 1.16 -2.24; Ga 21: -2.46 2.32 0.87; Ga 55: 0.96 1.22 -3.55; O 140: 3.68 -0.61 1.23; Ga 23: -3.22 -1.02 1.57; Ga 56: -2.99 -1.72 -1.54; Ga 15: 3.76 -1.81 -0.14; O 90: 0.52 -3.00 -3.01; In 6: 0.94 -4.16 0.53", "about_this_form": ["A wider search in r²SCAN has since found a lower form at this site and charge.", "Its H is bonded as at charge +1, and metals nearby trap the two further electrons. Except in Ga-rich films with no In, such forms nearly always lie over their site's form at +1 in HSE06, even with the Fermi level at the conduction edge."], "atoms": [{"line": "O 1s of atom 74", "is": "the most changed O within 4 Å", "neighbours_(and_how_many_O_each_metal_has)": "Ga at 1.88 Å (4 O), Zn at 1.95 Å (3 O), In at 2.16 Å (5 O)", "from_the_defect_Å": 2.08, "in_the_perfect_film": "Ga at 1.94 Å (4 O), Zn at 2.11 Å (5 O), In at 2.11 Å (4 O), Ga at 2.12 Å (6 O)", "moved_from_there_Å": 1.58, "initial-state_shift_in_r²SCAN_eV": -0.31, "of_which_the_change_from_the_perfect_film_eV": -0.88, "shift_with_the_hole_eV": {"r²SCAN": -0.72, "LAK": -0.77, "HSE06": -0.74}}, {"line": "Ga 2p of atom 19", "is": "the nearest metal to an H on metal", "neighbours": "O at 1.83, 1.87 and 1.88 Å; H at 1.60 Å; nearest metal Ga at 3.04 Å", "from_the_defect_Å": 1.6, "in_the_perfect_film": "O at 1.82, 1.85, 1.87 and 1.94 Å; nearest metal Zn at 2.77 Å", "moved_from_there_Å": 0.12, "initial-state_shift_in_r²SCAN_eV": 0.42, "of_which_the_change_from_the_perfect_film_eV": 0.35, "shift_with_the_hole_eV": {"r²SCAN": 0.22, "LAK": 0.22, "HSE06": 0.22}}, {"line": "In 3d of atom 6", "is": "a metal with a share of the trapped electrons", "neighbours": "O at 2.16, 2.16 and 2.17 Å; nearest metal Zn at 2.63 Å", "from_the_defect_Å": 4.05, "in_the_perfect_film": "O at 2.05, 2.07, 2.10 and 2.11 Å; nearest metal Ga at 3.27 Å", "moved_from_there_Å": 0.22, "s_electrons_gained_in_r²SCAN": 0.26, "initial-state_shift_in_r²SCAN_eV": -0.21, "of_which_the_change_from_the_perfect_film_eV": -0.88, "shift_with_the_hole_eV": {"r²SCAN": -0.75, "LAK": -0.75, "HSE06": -0.8}}, {"line": "Zn 2p of atom 63", "is": "a metal with a share of the trapped electrons", "neighbours": "O at 1.95, 1.98 and 2.02 Å; nearest metal In at 2.63 Å", "from_the_defect_Å": 2.2, "in_the_perfect_film": "O at 1.96, 1.98, 2.06, 2.11 and 2.26 Å; nearest metal Ga at 2.77 Å", "moved_from_there_Å": 0.64, "s_electrons_gained_in_r²SCAN": 0.06, "initial-state_shift_in_r²SCAN_eV": 0.61, "of_which_the_change_from_the_perfect_film_eV": 0.72, "shift_with_the_hole_eV": {"r²SCAN": -0.02, "LAK": -0.05, "HSE06": -0.06}}], "other_atoms_within_4_Å": {"columns": "the atom (and its neighbours), its distance from the defect in Å, its initial-state shift in r²SCAN, and the change in that from the perfect film, in eV", "rows": ["In 0 (5 O and 1 H, was 6 O) 2.02 0.53 0.51", "O 87 (Ga3, was Ga3Zn) 2.56 0.21 -0.03", "O 145 (InGa2) 2.75 0.61 0.43", "O 129 (Ga3) 2.76 0.18 0.18", "O 150 (Ga3) 2.77 0.43 0.11", "Ga 57 (4 O) 2.90 -0.01 0.25", "O 101 (InGa2) 2.92 -0.06 0.11", "O 147 (InGa2, was InGa3) 3.07 0.44 0.25", "O 134 (Ga3) 3.14 -0.12 0.17", "O 158 (Ga2Zn) 3.20 -0.12 0.18", "O 159 (Ga3, was InGa2) 3.26 0.13 0.29", "Ga 21 (4 O) 3.49 0.18 0.13", "Ga 55 (5 O, was 4 O) 3.66 0.19 -0.05", "O 140 (InGaZn) 3.71 -0.49 -0.34", "Ga 23 (5 O) 3.73 0.00 0.17", "Ga 56 (5 O) 3.78 -0.20 0.05", "Ga 15 (4 O) 3.80 -0.18 -0.16", "O 90 (Ga2Zn) 3.90 -0.41 0.25"]}, "initial-state_shifts_in_r²SCAN_of_the_cell's_101_O": {"mean_change_from_the_perfect_film_of_the_12_within_4_Å_eV": 0.06, "greatest_eV": {"here": 0.8, "at_the_same_sites_in_the_perfect_film": 0.79}, "number_over_+0.8_eV": {"here": 0, "at_the_same_sites_in_the_perfect_film": 0}}, "rough_addition_to_the_shifts_beside_the_defect_if_it_were_alone,_with_no_background_or_free_carriers,_as_a_point_charge_in_the_film's_calculated_static_permittivity_eV": -0.22, "mean_seconds_for_one_hole_on_16_vCPUs,_with_the_last_two_starting_from_r²SCAN's_orbitals": {"the start in PBEsol": 285, "r²SCAN": 461, "LAK": 476, "HSE06": 3038}, "run_times": ["r²SCAN ground state, with core levels and field gradients, in VASP, 2 runs (174 atoms): 799 to 846 s each on 16 vCPUs (AMD EPYC, Intel Xeon).", "single points with a core hole in r²SCAN, then LAK, then HSE06, in VASP, 4 runs (174 atoms): 4,096 to 4,428 s each on 16 vCPUs (AMD EPYC, Intel Xeon).", "LAK ground state, with core levels and field gradients, in VASP (174 atoms): 928 s on 16 vCPUs (Intel Xeon).", "HSE06 ground state, with core levels and field gradients, in VASP (174 atoms): 2,891 s on 16 vCPUs (Intel Xeon)."]}